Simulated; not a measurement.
{"formula": "Li6MnV3(PO4)6", "space_group": "P1", "property": "relaxed structure and formation energy", "method": {"name": "r²SCAN+U (U = 1.7 eV on Mn and 1 eV on V)", "program": "dft", "known_error": "On oxides and halides with a U in our tests, it missed measured formation enthalpies by 0.03 eV per atom and volumes by 1% on average. Its competing phases and elements may have used any of our builds. Put on one zero, their energies agreed within 0.13 meV per atom in nine of ten, but about one magnetic run in fifty ended in another state."}, "notes": ["A learned potential took the relaxation's first steps, and DFT finished it. No distortion of lower symmetry was looked for, except any that an order of spins or orbitals brings, so the crystal may be unstable against one.", "The hull is built from a list of measured and predicted phases of these elements, in the same method. Most of those were relaxed by a learned potential and then loosely by DFT, which in a few left the potential's cell as it was.", "The energies of the metals with a U, and of O₂, F₂ and Cl₂, each have a shift that is fitted to measured formation enthalpies.", "A label such as Li1 counts that element's sites, in the structure's order.", "The formation energy is relative to bcc Li, Mn's fitted energy, V's fitted energy, black P (measured enthalpies usually start from red P or else from white P, which lies higher) and O₂'s fitted energy.", "In our tests on oxides, the gap in r²SCAN with a U missed measured ones by 0.5 eV on average, and was about as often too wide as too narrow.", "r²SCAN+U can choose the wrong magnetic order, or give one to a crystal that really has none.", "With a U, an order of the d orbitals can distort a crystal far more than it really does."], "caution": "Some of these results are doubtful; see the notes after them.", "values": {"formation_energy_eV_per_atom": -2.569, "energy_above_hull_meV_per_atom": 21, "band_gap_eV": 0.54, "gap_is_direct": true, "least_direct_gap_eV": 0.54, "density_g_per_cm3": 2.99, "volume_Å3_per_atom": 11.38, "magnetic_order": "ferromagnetic", "kind_of_order_is_decided_in_this_method": false, "net_moment_μB_per_formula_unit": 10.0, "dimensions_of_bonding": 3, "is_polar": true, "nearest_neighbours_Å": {"P–O": 1.5, "V–O": 1.82, "Li–O": 1.92, "Mn–O": 2.14}, "neighbours": {"Li1, Li2, Li4, Li5 and Li6": "4 O at 1.92 to 2.15 Å [LiO₄, with angles of 84 to 129°]", "Li3": "5 O (4 at 1.94 to 2.05 and 1 at 2.77 Å) [2 more O at 3.04 to 3.13 Å]", "Mn": "6 O at 2.14 to 2.20 Å [MnO₆ octahedron, angles 82 to 98°]", "V1 and V3": "6 O at 1.94 to 2.07 Å [VO₆ octahedron, angles 85 to 98°]", "V2": "6 O at 1.82 to 2.03 Å [VO₆ octahedron, uneven bonds, angles 85 to 95°]", "P1, P2, P3, P4, P5 and P6": "4 O at 1.50 to 1.57 Å", "O1, O6, O7, O11, O14, O16, O20 and O22": "1 P at 1.53 to 1.57 Å, 1 Li at 1.94 to 1.99 Å and 1 V at 1.97 to 2.07 Å", "O2, O5 and O18": "1 P at 1.55 Å, 2 Li at 1.95 to 2.05 Å and 1 Mn at 2.19 to 2.20 Å", "O3, O8, O9, O13, O17 and O24": "1 P at 1.50 to 1.55 Å and 1 V at 1.82 to 1.97 Å (P–O–V 154 to 161°)", "O4, O19 and O21": "1 P at 1.51 to 1.52 Å, 1 Li at 1.92 to 1.94 Å and 1 Mn at 2.14 to 2.16 Å", "O10": "1 P at 1.54 Å, 2 Li at 1.96 and 2.77 Å and 1 V at 2.06 Å", "O12, O15 and O23": "1 P at 1.56 to 1.57 Å, 2 Li at 2.02 to 2.15 Å and 1 V at 2.03 to 2.06 Å"}, "shortest_distances_of_other_pairs_Å": {"Li–P": 2.8, "Li–V": 2.82, "Li–Mn": 2.85, "Li–Li": 3.33}, "lowest_mixture_of_other_formulas": [{"formula": "LiVP2O7", "space_group": "P2_1", "share_of_atoms": 0.275, "formation_energy_eV_per_atom": -2.587, "structure_is_from": "the Materials Project"}, {"formula": "Li3PO4", "space_group": "Pmn2_1", "share_of_atoms": 0.2, "formation_energy_eV_per_atom": -2.662, "structure_is_from": "the Materials Project"}, {"formula": "LiVO(PO4)", "space_group": "Pnma", "share_of_atoms": 0.2, "formation_energy_eV_per_atom": -2.584, "structure_is_from": "the Materials Project"}, {"formula": "LiMnPO4", "space_group": "Pnma", "share_of_atoms": 0.175, "formation_energy_eV_per_atom": -2.533, "structure_is_from": "the Materials Project"}, {"formula": "VPO4", "space_group": "Cmcm", "share_of_atoms": 0.15, "formation_energy_eV_per_atom": -2.574, "structure_is_from": "the Materials Project"}], "energy_above_that_mixture_meV_per_atom": 21}, "structure": {"cell": {"a": 8.383, "b": 8.39, "c": 8.865, "alpha": 62.06, "beta": 62.31, "gamma": 60.06}, "sites": [["Li", "1a", 0, 0, 0], ["Li", "1a", 0.0602, 0.8126, 0.7058], ["Li", "1a", 0.2527, 0.4057, 0.9983], ["Li", "1a", 0.4091, 0.0747, 0.7031], ["Li", "1a", 0.5973, 0.6519, 0.9972], ["Li", "1a", 0.6733, 0.4613, 0.7039], ["Mn", "1a", 0.9806, 0.3826, 0.9076], ["V", "1a", 0.1869, 0.5864, 0.2896], ["V", "1a", 0.4778, 0.882, 0.4108], ["V", "1a", 0.6825, 0.0856, 0.7985], ["P", "1a", 0.0869, 0.1856, 0.6027], ["P", "1a", 0.3, 0.9796, 0.102], ["P", "1a", 0.3735, 0.4904, 0.6032], ["P", "1a", 0.578, 0.2711, 0.1029], ["P", "1a", 0.7843, 0.7749, 0.6007], ["P", "1a", 0.868, 0.7033, 0.1026], ["O", "1a", 0.0724, 0.603, 0.1218], ["O", "1a", 0.1286, 0.1695, 0.7638], ["O", "1a", 0.1407, 0.3439, 0.4396], ["O", "1a", 0.1769, 0.1921, 0.0664], ["O", "1a", 0.1881, 0.5319, 0.7624], ["O", "1a", 0.1986, 0.8569, 0.1249], ["O", "1a", 0.2098, 0.9836, 0.573], ["O", "1a", 0.3248, 0.5463, 0.4377], ["O", "1a", 0.359, 0.9005, 0.2726], ["O", "1a", 0.4548, 0.4763, 0.1195], ["O", "1a", 0.4852, 0.6102, 0.572], ["O", "1a", 0.4899, 0.9435, 0.9434], ["O", "1a", 0.4966, 0.1283, 0.271], ["O", "1a", 0.4981, 0.2725, 0.6558], ["O", "1a", 0.5442, 0.2746, 0.9409], ["O", "1a", 0.5818, 0.8837, 0.5679], ["O", "1a", 0.7226, 0.7565, 0.2719], ["O", "1a", 0.7677, 0.5905, 0.7605], ["O", "1a", 0.7904, 0.2222, 0.0653], ["O", "1a", 0.818, 0.9036, 0.6545], ["O", "1a", 0.8194, 0.5793, 0.0616], ["O", "1a", 0.8709, 0.2231, 0.6533], ["O", "1a", 0.8722, 0.8944, 0.9418], ["O", "1a", 0.9412, 0.7297, 0.4364]], "relaxed_in": "r²SCAN+U (U = 1.7 eV on Mn and 1 eV on V)", "before_relaxation": {"source": "a calculated one from the Alexandria database", "space_group": "R3", "cell": {"a": 8.51, "c": 22.696}, "sites": [["Li", "9b", 0.0138, 0.6381, 0], ["Li", "9b", 0.0522, 0.3529, 0.9015], ["Mn", "3a", 0, 0, 0.9324], ["V", "3a", 0, 0, 0.1372], ["V", "3a", 0, 0, 0.4315], ["V", "3a", 0, 0, 0.634], ["P", "9b", 0.0059, 0.2983, 0.0335], ["P", "9b", 0.0498, 0.6706, 0.1998], ["O", "9b", 0.0037, 0.1952, 0.0879], ["O", "9b", 0.0558, 0.2137, 0.3772], ["O", "9b", 0.0731, 0.5061, 0.647], ["O", "9b", 0.0882, 0.2297, 0.6826], ["O", "9b", 0.1576, 0.6884, 0.1428], ["O", "9b", 0.1628, 0.708, 0.86], ["O", "9b", 0.1886, 0.7591, 0.2525], ["O", "9b", 0.1941, 0.7735, 0.5463]]}}, "notes_on_the_results": {"notes": ["The crystal's relaxation began in space group R3 with 40 atoms in the primitive cell, and didn't keep that symmetry.", "Through its 4 to 5 O, each Li shares edges with 0 to 1 Mn, 0 to 1 V and 0 to 1 P, and corners with 2 to 3 Li (Li–O–Li 108 to 130°), 0 to 1 Mn, 1 to 2 V and 3 to 4 P. Through its 6 O, Mn shares edges with 3 Li, and corners with 3 Li and 6 P. Through its 6 O, V1 shares an edge with 1 Li, and corners with 2 Li and 6 P. Through its 6 O, V2 shares corners with 3 Li and 6 P. Through its 6 O, V3 shares edges with 3 Li, and corners with 3 Li and 6 P. Through their 4 O, P1 to P3, P5 and P6 each share corners with 4 Li, 1 Mn and 3 V. Through its 4 O, P4 shares an edge with 1 Li, and corners with 3 Li, 1 Mn and 3 V.", "Another structure of this formula, one from the Materials Project in space group Pc, lies 1 meV per atom above the crystal, which counts as a tie, and has nearly the same volume.", "The magnetic order is undecided, since the lowest states are too close to rank with confidence.", "Occupations of the d shells' natural orbitals, out of 1 for each spin, with U = 1.7 eV on Mn and 1 eV on V: Mn, majority 1.00 × 3, 0.99, 0.98 and minority 0.09, 0.08, 0.02 × 3; V1, majority 0.98 × 2, 0.22, 0.21, 0.13 and minority 0.19 × 2, 0.09, 0.07 × 2; V2, majority 0.99, 0.32, 0.27, 0.26, 0.24 and minority 0.28, 0.26, 0.16 × 2, 0.11; V3, majority 0.99 × 2, 0.23, 0.22, 0.13 and minority 0.20, 0.19, 0.09, 0.07, 0.06.", "The electrons with a U may settle in several states, and this is the lowest that a search found in this cell. The orbitals with a U have less symmetry than the starting structure, and the atoms were free to follow.", "The band gap is direct, at the zone-boundary point k = (0, 0, 0.5). Both edges of the gap belong to the majority spin. The conduction bands are as low at the zone-boundary point k = (0.5, 0.5, 0.5), to within 0.01 eV. Here k is in the reciprocal axes of the conventional cell."]}, "run_times": {"relaxation_and_ground_state": ["The learned potential PET-OMat, first guess at the structure, which DFT may not use (40 atoms): 20 s on 4 vCPUs (Intel Xeon).", "r²SCAN+U single point, 3 runs (40 atoms, 25 k-points, spin-polarised): 20 to 74 s each on 16 vCPUs, summing to 2.7 min.", "r²SCAN+U search for the lowest filling of the orbitals (40 atoms, 9 k-points, spin-polarised, light settings): 23 min on 4 vCPUs (Intel Xeon).", "r²SCAN+U search for the lowest filling of the orbitals, 2 runs (40 atoms, 8 k-points, spin-polarised, light settings): 53 s to 3.9 min each on 16 vCPUs (Intel Xeon).", "r²SCAN+U single point, 79 runs (spin-polarised): from 16 s (40 atoms, 3×3×3 k-mesh, light settings) to 7.2 min (80 atoms, 45 k-points) on 16 vCPUs, summing to 89 min.", "r²SCAN+U relaxation, 7 runs (40 atoms, spin-polarised): from 80 s (90 k-points, 2 steps) to 20 min (48 k-points, 22 steps) on 16 vCPUs, summing to 57 min.", "r²SCAN+U single point with band energies, 2 runs (40 atoms, 90 k-points, spin-polarised): 3.7 min (bands at 53 k-points) and 4.5 min (bands at 198 k-points) on 16 vCPUs (Intel Xeon).", "Together these used 45 vCPU-hours."]}}